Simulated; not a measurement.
{"formula": "SiS2", "space_group": "P2_1/c", "property": "surface energy and band edges", "of": {"face": "(1 1 1)", "termination": "S, with Si at 0.41 Å and 4 S at 0.99 Å beneath it as cut"}, "method": {"name": "r²SCAN on a slab, with HSE06 for the band edges that are marked so", "program": "dft", "known_error": "In our tests on ten faces, ionisation energies were on average 0.4 eV off in HSE06 and 0.8 in r²SCAN, and up to 1.1 and 1.7 too low (MgO), and seven faces' affinities 0.3 and 0.4 eV off on average, and up to 0.9 and 1.2; the surface energy is untested."}, "notes": ["The band edges are the crystal's own, and leave out the face's states in the gap.", "The cut isn't flat, but goes round some atoms.", "The cut breaks 3.4 Si–S (2.14 to 2.15 Å) bonds per nm², for the two new faces together.", "The slab is bare and stoichiometric. A learned potential (PET-OMat) chose its cut and starting positions, from which r²SCAN relaxed it, with its middle held. A reconstruction may have been missed.", "The remaining notes are on the crystal's structure and ground state.", "The gap in r²SCAN is typically 20 to 30% too narrow, by our tests."], "caution": "Some of these results are doubtful; see the notes after them.", "structure": {"cell": {"a": 7.39, "b": 7.52, "c": 15.081, "beta": 101.89}, "sites": [["Si", "4e", 0.0591, 0.1406, 0.3365], ["Si", "4e", 0.1966, 0.1294, 0.6645], ["Si", "4e", 0.3653, 0.1295, 0.0009], ["S", "4e", 0.0863, 0.611, 0.9036], ["S", "4e", 0.0894, 0.1276, 0.921], ["S", "4e", 0.2242, 0.6228, 0.2308], ["S", "4e", 0.2554, 0.1409, 0.2495], ["S", "4e", 0.4054, 0.1372, 0.5843], ["S", "4e", 0.4143, 0.6184, 0.5713]], "relaxed_in": "r²SCAN", "starting_structure": "a calculated one from the Materials Project", "slab": {"atoms": 180, "thickness_A": 23.5, "surface_cell": {"a": 10.54, "b": 16.85, "gamma": 100.9}}}, "values": {"surface_energy_J_per_m2": 0.45, "ionisation_energy_eV": 6.95, "electron_affinity_eV": 3.77, "ionisation_energy_hse06_eV": 7.4, "electron_affinity_hse06_eV": 3.54, "gap_at_face_eV": 2.84, "filled_surface_states_above_valence_top_eV": 0.34, "tensile_surface_stress_averaged_over_directions_N_per_m": 0.0, "outer_atoms_move_out_from_slab_middle_A": {"S": 0.23}}, "ground_state": {"method": "r²SCAN", "program": "dft", "energy_above_hull_meV_per_atom": 18, "magnetic_order": "none"}, "notes_on_the_results": {"notes": ["Relaxing forms new S–S bonds of 2.08 Å.", "It moves S atoms by up to 2.1 Å, so the values are of a face that has rearranged, and may no longer end as it was cut.", "The remaining notes are on the crystal's structure and ground state.", "The crystal lies 18 meV per atom above another structure of this formula, one built by analogy with a form of GeS₂, in space group P2_1/c too, whose strongest bonds, judged by their lengths, form layers.", "Another structure of this formula, a measured one (COD 1010272) in space group Ibam, whose strongest bonds, judged by their lengths, form chains, lies 16 meV per atom below the crystal."]}, "run_times": {"this_property": ["The learned potential PET-OMat, first guess at the structure, which DFT may not use (36 atoms): 10 s on 4 vCPUs (AMD EPYC).", "The learned potential PET-OMat, screening and relaxations of candidate slabs, 4 runs: from 2.9 min (at most 128 atoms, 1 face) to 13 min (at most 128 atoms, 14 faces) on 16 vCPUs (AMD EPYC), summing to 23 min.", "r²SCAN relaxation in a fixed cell, 8 runs (cell with vacuum): from 43 s (72 atoms, 6 k-points, 7 steps) to 1.8 min (108 atoms, 6 k-points, 5 steps) on 16 vCPUs (AMD EPYC), summing to 10 min.", "r²SCAN single point, 15 runs: from 10 s (36 atoms, 24 k-points) to 75 s (180 atoms, 4 k-points, cell with vacuum) on 16 vCPUs, summing to 8.0 min.", "r²SCAN single point with band energies, 4 runs (bands at 14 k-points, cell with vacuum): from 87 s (108 atoms, 6 k-points) to 5.0 min (180 atoms, 4 k-points) on 16 vCPUs (AMD EPYC), summing to 12 min.", "r²SCAN single point with band energies, 2 runs (36 atoms, bands at 1 k-point): 16 s (9 k-points) and 21 s (12 k-points) on 4 vCPUs (AMD EPYC).", "HSE06 single point with band energies (36 atoms, 9 k-points, bands at 1 k-point): 24 s on 32 vCPUs (AMD EPYC).", "HSE06 single point, 3 runs (2 k-points, cell with vacuum): from 14 min (72 atoms) to 88 min (108 atoms) on 32 vCPUs, summing to 1.9 h.", "HSE06 single point (72 atoms, 2 k-points, cell with vacuum): 49 min on 16 vCPUs (AMD EPYC).", "Together these used 89 vCPU-hours.", "These runs were for 4 cuts of its faces together."]}}